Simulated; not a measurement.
{"formula": "Ce4N2SCl", "space_group": "P2/m", "property": "band gap", "method": {"name": "HSE06, without phonons or spin–orbit coupling", "program": "dft", "known_error": "In our tests HSE06 left no gap in two magnets that are measured to have one of about 1 eV or more."}, "notes": ["The calculation keeps the crystal's symmetry, so it could miss a gap that needs orbitals or charges to order, or atoms to pair.", "The remaining notes are on the crystal's structure and ground state.", "r²SCAN leaves the 4f electron of trivalent Ce at the Fermi level, which can make an insulator a metal. A partly filled 4f shell has several states in r²SCAN, and a calculation can end in one that is up to 0.1 eV per atom above the lowest.", "r²SCAN can give a metal moments that are too large, or that the real one lacks, and can choose the wrong order."], "values": {"band_gap_eV": 0.0}, "structure": {"cell": {"a": 6.482, "b": 3.746, "c": 7.048, "beta": 107.9}, "sites": [["Ce", "2m", 0.2614, 0, 0.7962], ["Ce", "2n", 0.2301, 0.5, 0.2], ["N", "1a", 0, 0, 0], ["N", "1e", 0.5, 0.5, 0], ["S", "1f", 0, 0.5, 0.5], ["Cl", "1g", 0.5, 0, 0.5]], "relaxed_in": "r²SCAN", "starting_structure": "a calculated one from the Alexandria database"}, "ground_state": {"method": "r²SCAN", "program": "dft", "energy_above_hull_meV_per_atom": 20, "band_gap_eV": 0.0, "magnetic_order": "ferrimagnetic", "kind_of_order_is_decided_in_this_method": false}, "notes_on_the_results": {"notes": ["Neither spin has a gap at the Fermi level in HSE06."]}, "run_times": {"this_property": ["HSE06 single point with band energies (8 atoms, 96 k-points, bands at 12 k-points, spin-polarised): 21 min on 16 vCPUs (Intel Xeon).", "PBEsol+U single point, with its SCF unconverged (8 atoms, 16 k-points, spin-polarised): 37 s on 4 vCPUs (Intel Xeon).", "PBEsol+U single point, 2 runs (8 atoms, 16 k-points, spin-polarised): 14 s to 2.1 min each on 4 vCPUs (Intel Xeon).", "PBEsol+U search for the lowest filling of the orbitals (8 atoms, 16 k-points, spin-polarised, light settings): 41 s on 4 vCPUs (Intel Xeon).", "HSE06 single point with band energies, with its SCF unconverged, 2 runs (8 atoms, 96 k-points, bands at 12 k-points, spin-polarised): 2.8 to 3.5 min each on 16 vCPUs.", "Together these used 7.5 vCPU-hours."]}}